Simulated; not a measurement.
{"formula": "Y2AlSi2", "space_group": "P4/mbm", "property": "orbital make-up of the electronic states", "method": {"name": "r²SCAN, with Löwdin's projections of the states", "program": "our DFT code", "known_error": "In our tests on 61 crystals, our DFT code and VASP agreed within 0.05 eV on a centre and 1 point on a share nine times in ten, but another choice of orbitals often changes a share by 10 to 60% of itself, and typically moves a centre by 0.1 eV, or by 0.3 for an early metal's d and 0.7 for a metal's p."}, "notes": ["Our DFT code projects the states on free atoms' orbitals, made orthogonal by Löwdin's method, and our own script averages over energy, so counts and shares are approximate.", "A shell's centre is the mean energy of the middle 80% of its filled states, over all its element's atoms, and its marks are the means around their 10% and 90% points. Its count includes its share of the bonds, so a formally empty shell has one too.", "Energies are from the Fermi level, and states are counted down to −17 eV. A shell may have gaps between its marks, so its centre is a mean and needn't be a level. Weight in a distant band can pull a mark far out, and the centre too.", "Densities of states are of both spins, and are converged to about 5%, except beside narrow peaks and in dips. Those at the Fermi level are averaged over about 0.1 eV, so beside a steep edge they take in its tail.", "The rest of the states lies in shells that aren't named, such as most elements' outer s, or in no orbital, as between the atoms. Most metals' empty p shells aren't projected on, so their neighbours' counts and shares take in part of that weight.", "The d shell of Y is wide enough to take in part of the neighbours' states, so its weight in the filled states and at the Fermi level can be too high."], "structure": {"cell": {"a": 6.855, "c": 4.31}, "sites": [["Y", "4g", 0.1782, 0.6782, 0], ["Al", "2b", 0, 0, 0.5], ["Si", "4h", 0.377, 0.877, 0.5]], "relaxed_in": "r²SCAN", "starting_structure": "a calculated one from the Alexandria database"}, "values": {"filled_shells": {"Y 4d": {"electrons_per_atom": 2.3, "centre_eV": -2.69, "lower_mark_eV": -7.4, "upper_mark_eV": -0.6}, "Al 3p": {"electrons_per_atom": 2.1, "centre_eV": -3.61, "lower_mark_eV": -8.5, "upper_mark_eV": -1.4}, "Si 3p": {"electrons_per_atom": 3.0, "centre_eV": -3.4, "lower_mark_eV": -6.8, "upper_mark_eV": -1.5}}, "states_at_the_fermi_level_per_eV_per_atom": 0.28, "mean_states_per_eV_per_atom_in_ranges_from_the_fermi_level": {"−1.5 to 0 eV": 0.29, "−0.3 to 0 eV": 0.28, "0 to 0.3 eV": 0.32, "0 to 1.5 eV": 0.53}, "shares_at_the_fermi_level_percent": {"Y 4d": 57, "Si 3p": 21, "Al 3p": 7, "the rest": 16}, "states_at_the_fermi_level_per_eV_per_atom_of_its_element": {"Y 4d": 0.4, "Al 3p": 0.096, "Si 3p": 0.15}}, "ground_state": {"method": "r²SCAN", "program": "our DFT code", "energy_above_hull_meV_per_atom": 9, "magnetic_order": "none"}, "notes_on_the_results": {"notes": ["Within 1.5 eV of the Fermi level the density of states, per eV and atom and averaged over about 0.1 eV, is highest (0.94) at the upper end of that range. Within 1.5 eV of the Fermi level it is lowest (0.22) at −0.90 eV.", "The remaining notes are on the crystal's structure and ground state.", "The crystal lies 9 meV per atom above another structure of this formula, a measured one (COD 1526746) in space group Immm."]}, "run_times": {"this_property": ["Our DFT code, r²SCAN single point with density of states (10 atoms, 200 k-points, 1,500-point k-mesh for the density of states): 11 s on 16 vCPUs (AMD EPYC)."]}}